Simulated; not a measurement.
{"formula": "Th2NbB6C3", "space_group": "P6/mmm", "property": "Bader charges", "method": {"name": "r²SCAN, with Bader's analysis of the density", "program": "our DFT code", "known_error": "In our tests on over 100 crystals, our DFT code's and VASP's mean charges of an element differed by 0.01 e in the median, and by about 0.3 e at most, in perchlorates, where our DFT code's match a calculation with all the electrons."}, "notes": ["A Bader charge is not an oxidation state: in a salt it's usually smaller, and in an alloy it also counts how the atoms share the space.", "Our own script averages the atoms' charges, and gives any maximum of the density on a bond between two like atoms of a non-metal or metalloid to those atoms.", "Electrons between the atoms, as in an electride, count as an atom's unless the density has a maximum there.", "The values leave out spin–orbit coupling."], "values": {"mean_charges_e": {"Th": 2.14, "Nb": 1.37, "B": 0.24, "C": -2.37}, "mean_basin_volumes_Å3": {"Th": 18.0, "Nb": 13.7, "B": 7.4, "C": 12.8}}, "structure": {"cell": {"a": 6.602, "c": 3.507}, "sites": [["Th", "2c", "1/3", "2/3", 0], ["Nb", "1a", 0, 0, 0], ["B", "6k", 0.2691, 0, 0.5], ["C", "3g", 0.5, 0, 0.5]], "relaxed_in": "r²SCAN", "starting_structure": "a calculated one, made by putting other elements into a structure from the Materials Project or the Crystallography Open Database and relaxing it with the learned potential PET-OMat"}, "ground_state": {"method": "r²SCAN", "program": "our DFT code", "energy_above_hull_meV_per_atom": 0, "magnetic_order": "none"}, "run_times": {"this_property": ["Our DFT code, r²SCAN single point with Bader charges (12 atoms, 896 k-points): 18 s on 4 vCPUs (AMD EPYC)."]}}